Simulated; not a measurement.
{"material": "amorphous Hf₅₄Al₄₆ oxide", "nominal_atomic_percent": {"Al": 16.61, "Hf": 19.49, "O": 63.9}, "how_its_cells_were_made": "The learned potential PET-MAD-S 1.6 cooled 6 melts of about 97 atoms (starting temperature 4100 to 4400 K) at 90 to 98 K/ps, with its pressure corrected to DFT's, to 45% of their starting temperature, and then to 300 K in a few ps. VASP, in r²SCAN+rVV10 without spin, then relaxed each glass's atoms and volume at 0 K. Springs kept the hot anions from pairing. So fast a quench leaves more disorder than a real glass has, and the composition may really crystallise or unmix.", "cells": 6, "density": {"method": "The volume that VASP's r²SCAN+rVV10 gave after the learned potential's quench.", "known_error": "It was 4% from the measured density (root mean square) in 45 oxide glasses and dense films.", "g_per_cm3": 7.0}, "thermal_conductivity": {"method": "Calculated by the harmonic theory of Allen and Feldman, in r²SCAN+rVV10 without spin, by our plane-wave PAW DFT code. That relaxed each cell's atoms again at its volume, to 0.003 eV/Å, and found its force constants by perturbation theory, at 500 eV and Γ. They were interpolated to 4×4×4 wavevectors, with the long-ranged forces of the Born charges. A mode's diffusivity sums its couplings to the others by the heat flux, and we gave that sum's delta function a Gaussian's standard deviation of 1.3 to 1.4 meV, which is four spacings of the lower half of the modes. The modes have Bose–Einstein statistics, and the structure is frozen at every temperature. Anharmonicity, the long free paths of sound waves, any electrons' heat and a film's interfaces are left out.", "known_error": "It usually reads low, and it failed its check on films. For about 55 bulk oxide glasses at room temperature, it gave a median 0.8 of the measured value, and 0.65 to 1.1 for eight in ten. About a quarter of those were measured as diffusivities, which we multiplied by our own heat capacities. For 19 oxide and nitride films the median was 0.8 too, but that range was 0.5 to 1.6, and it predicted the changes between one laboratory's films no better than assuming none. In–Zn and In–Ga–Zn oxides read 0.45 to 0.75, and no oxide of Hf or Zr could be checked. Other temperatures are nearly unchecked, and the cold values can be much lower still, as Si₃N₄'s was at 100 K.", "numerical_tests": "In tests on three to fourteen oxide cells each, other k-points, a higher cutoff or HSE06 moved the value at 300 K by under 2%. Twice the atoms moved Al₂O₃'s by 2%, and SiO₂'s by −1 ± 8%. VASP's force constants, with our own sum, agreed within 3% in two cells.", "at_300_k_w_per_m_k": 0.845, "its_standard_error_over_the_cells": 0.01, "by_cell_at_300_k_w_per_m_k": {"1": 0.818, "2": 0.82, "3": 0.84, "4": 0.867, "5": 0.9, "6": 0.827}, "thermal_diffusivity_at_300_k_mm2_per_s": 0.339, "by_temperature_w_per_m_k": {"100 K": 0.367, "150 K": 0.534, "200 K": 0.668, "250 K": 0.769, "300 K": 0.845, "400 K": 0.944, "500 K": 1.0, "600 K": 1.04}}, "minimum_thermal_conductivity": {"method": "Cahill and Pohl's formula, for comparison, with the speeds of sound from Voigt's averages of VASP's r²SCAN+rVV10 elastic constants. For those a learned potential proposed how the ions follow a strain.", "known_error": "For about 75 oxides and nitrides, the value at 300 K was a median 1.0 times the measured one, and 0.7 to 1.6 for eight in ten. Such cells' Young's moduli average about a fifth under the measured ones, so the speeds are probably a tenth low.", "longitudinal_and_transverse_speeds_km_per_s": [5.38, 2.83], "at_300_k_w_per_m_k": 1.0, "at_high_temperature_w_per_m_k": 1.2}, "thermodynamics": {"method": "Our harmonic sums over the same r²SCAN+rVV10 modes of our DFT code, at constant volume.", "known_error": "They weren't checked against measurements. They leave out anharmonicity, expansion, the glass transition and the configurational entropy.", "heat_capacity_j_per_g_k": {"100 K": 0.133, "150 K": 0.207, "200 K": 0.27, "250 K": 0.319, "300 K": 0.356, "400 K": 0.406, "500 K": 0.436, "600 K": 0.454}, "vibrational_entropy_at_300_k_j_per_k_and_mole_of_atoms": 17.4, "zero_point_energy_mev_per_atom": 77.3}, "vibrations": {"method": "Our sums over the same harmonic r²SCAN+rVV10 modes and Allen–Feldman diffusivities of our DFT code, with the cells pooled. A participation ratio is 1 where all atoms share a mode's energy equally.", "known_error": "They weren't checked against measurements. In four cells of various glasses, VASP's wavenumbers agreed within about 5 cm⁻¹ (root mean square). So small a cell describes the lowest band poorly, and overstates a localised mode's participation ratio.", "columns": ["per cent of the modes", "their mean diffusivity in mm²/s", "per cent of the conductivity at 300 K", "their mean participation ratio at Γ", "per cent of the infrared intensity at Γ, by the Born charges of every cell"], "by_wavenumber_per_cm": {"0 to 100": [7.4, 0.574, 17.5, 0.18, 0.6], "100 to 200": [15.4, 0.343, 21.0, 0.26, 3.6], "200 to 300": [14.2, 0.314, 16.5, 0.4, 11.6], "300 to 400": [13.8, 0.323, 14.8, 0.4, 15.6], "400 to 500": [13.4, 0.316, 12.1, 0.38, 19.0], "500 to 600": [11.8, 0.287, 8.2, 0.33, 18.7], "600 to 700": [9.0, 0.274, 4.9, 0.29, 13.5], "700 to 800": [7.8, 0.273, 3.4, 0.25, 9.7], "800 to 900": [5.7, 0.209, 1.5, 0.15, 5.3], "900 to 1000": [1.2, 0.154, 0.2, 0.06, 2.3], "1000 to 1100": [0.1, 0.012, 0.0, 0.02, 0.2]}}, "dielectric_response": {"method": "Perturbation theory in r²SCAN+rVV10 by our DFT code, on a shifted 2×2×2 mesh, with the ions' part from the harmonic modes at Γ. One soft mode can dominate that part in a cell, so these are medians over every cell.", "known_error": "These weren't themselves checked against measurements. In 356 oxide cells both constants were a median 2% above those of a method in VASP, whose static constant erred by about 25% against measured oxides. That one was 1.6 to 1.8 times too high for five of nine films with much La or Zr, and only 0.4 to 0.6 of the four highest measured constants, those of Nb₂O₅, SrTa₂O₆, LaLuO₃ and a bismuth borate.", "electronic_dielectric_constant": 3.68, "static_dielectric_constant": 14.7, "mean_born_charges_e": {"Al": 2.93, "Hf": 4.76, "O": -2.21}}, "run_times": ["r²SCAN+rVV10 relaxation, perturbation theory with a field and Allen–Feldman sums in our DFT code, 6 runs (97 atoms): 529 to 580 s each on 16 vCPUs (AMD EPYC)."]}